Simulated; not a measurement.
{"formula": "Pt12ZnSb3", "space_group": "P4/mmm", "property": "Mössbauer parameters", "of": {"nucleus": "121Sb"}, "method": {"name": "r²SCAN", "program": "dft", "known_error": "In our tests its isomer shifts missed 16 measured ones by 0.5 mm/s on average, and its quadrupole couplings missed 83 measured ones of various elements, three of them Sb's, by 10% in the median."}, "notes": ["The parameters are for atoms at rest. Velocities are for the γ ray of 37.13 keV. The coupling is eQVzz, for the ground level's tabulated quadrupole moment Q of −543 mb (Stone, IAEA, INDC(NDS)-0833, 2021). A site's number counts its element's sites in the structure's order.", "The isomer shift is against InSb, from the density at the nucleus by a straight line that is fitted to the measured shifts of 16 sites. In our tests that line put InSb itself at +0.47 mm/s, and not at zero. How well it ranks similar crystals hasn't been tested.", "Spin–orbit coupling is left out, which can move the gradients at and beside Pt and Sb. In our tests it moved some heavy elements' by next to nothing, and Bi's in Bi₂Se₃ by over half."], "caution": "Some of these results are doubtful; see the notes after them.", "values": {"sites": {"Sb1": {"isomer_shift_mm_per_s": 0.77, "quadrupole_coupling_mm_per_s": -0.28, "Vzz_1e21_V_per_m2": 0.63, "asymmetry": 0, "Vzz_axis": "along c"}, "Sb2": {"isomer_shift_mm_per_s": 0.65, "quadrupole_coupling_mm_per_s": -0.65, "Vzz_1e21_V_per_m2": 1.48, "asymmetry": 0, "Vzz_axis": "along c"}}, "mean_isomer_shift_mm_per_s": 0.69}, "structure": {"cell": {"a": 4.021, "c": 16.027}, "sites": [["Pt", "1a", 0, 0, 0], ["Pt", "1b", 0, 0, 0.5], ["Pt", "2g", 0, 0, 0.2513], ["Pt", "4i", 0, 0.5, 0.1186], ["Pt", "4i", 0, 0.5, 0.3746], ["Zn", "1c", 0.5, 0.5, 0], ["Sb", "1d", 0.5, 0.5, 0.5], ["Sb", "2h", 0.5, 0.5, 0.2355]], "relaxed_in": "r²SCAN", "starting_structure": "a calculated one from the Alexandria database"}, "ground_state": {"method": "r²SCAN", "program": "dft", "energy_above_hull_meV_per_atom": 81, "magnetic_order": "none"}, "notes_on_the_results": {"notes": ["At Sb1, a coarser mesh of k-points changes the quadrupole coupling by 0.05 mm/s.", "By Löwdin's projections, Sb1's valence shell holds 1.67 s and 3.04 p electrons, of which the p orbital along the axis of Vzz holds 1.01 electrons, and the two across it 1.02 each on average; Sb2's valence shell holds 1.68 s and 3.09 p electrons, of which the p orbital along the axis of Vzz holds 1.03 electrons, and the two across it 1.03 each on average. These counts move charge from anions to cations, so they compare only between sites with like neighbours, and to about 0.03 electron. In our tests an imbalance of under 0.2 electron followed the gradient poorly. In a few test crystals an s electron was worth about −19 mm/s of shift, and a p electron +1.", "The remaining notes are on the crystal's structure and ground state.", "Spin–orbit coupling takes the ground state's density of states at the Fermi level from 0.41 to 0.31 per eV per atom."]}, "run_times": {"this_property": ["r²SCAN single point with electric field gradients (16 atoms, 726 k-points): 28 s on 16 vCPUs (Intel Xeon).", "r²SCAN single point with electric field gradients (16 atoms, 324 k-points): 45 s on 4 vCPUs (Intel Xeon).", "r²SCAN single point (16 atoms, 864 k-points): 39 s on 16 vCPUs (Intel Xeon).", "Together these used 21 vCPU-minutes."]}}